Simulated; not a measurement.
{"material": "amorphous Si₀.₉Zr₀.₁O₂ on monolayer WS₂", "family": "amorphous insulators on monolayer channels", "design": {"channel": "WS2", "host": "Si", "guest": "Zr", "share": 0.1, "nitrogen": 0}, "what": "one periodic stack of amorphous Si₀.₉Zr₀.₁O₂ and monolayer WS₂, with two interfaces", "formula": "W12Zr4H8O86S24Si37", "method": "A stack is periodic, with one perfect trigonal prismatic sheet of 12 formula units between the two faces of a film of the insulator. The film was melted and quenched alone by the learned potential PET-MAD, with every mass set to 25 u, and four hydrogens on each face, which extra anions balance (two H₂O in an oxide). Restraints kept it within 21 Å, the anions apart, and each hydrogen on an anion near its face. That potential, with D3's dispersion, laid the sheet on the film and set the stack's height. Then r²SCAN+rVV10 relaxed its atoms for up to about eight steps at Γ, and r²SCAN at one other k-point lined up the sheet and the film's middle by the potentials at their atoms. The insulator's edges are medians over 6 cells of the glass alone, which PET-MAD quenched and r²SCAN relaxed. They are from PBE0 with 1/ε∞ of exact exchange, in one snapshot of PET-MAD's zero-point and 300 K vibrations. The sheet is cut from the 2H crystal, as r²SCAN+rVV10 relaxes that. Its edges are the free sheet's in HSE06, each moved as spin–orbit coupling moves r²SCAN's. The code is our DFT code, but for the crystal, the spin–orbit shifts and the glass's ε∞, which are VASP's.", "check_against_measurements": {"summary": "This method failed its check, against 20 barriers for holes by photoemission on MoS₂ and WS₂ of one or more layers. A change of insulator was 1.31 eV off (root mean square), where 0.5 was allowed and predicting no change gives 1.28. The values were 1.0 eV off, and the worst, one each of TiO₂ and ZnO, 2.5 eV. Three changes of channel on silica were 0.95 eV off, against 0.57. Six conduction edges by internal photoemission were from 0.4 eV too low to 1.4 eV too high. These figures are from before hydrogen was tethered to the anions in the melt. The channel's gap, which the barrier for electrons subtracts, is unchecked, as are the density, the permittivity and the bonds.", "properties": {}}, "caveats": ["The barriers rest on the dipoles of the film's faces, which the potential and the assumed amount of hydrogen set, and the standard errors leave that out. The potential feels no long-range field, and nothing keeps a film unpolarised. So a stack's barriers are for the film's middle, between faces whose own can differ by 2 eV. An insulator that is grown on a sheet may meet it quite differently, and its screening of the sheet's gap isn't included.", "A stack has a gap if r²SCAN gives it over 0.3 eV at its one k-point. The others are averaged in, and the mean is unsound if they are the majority.", "By our own rule, a cell is partly crystallised if its cations' strongest Bragg peak is over half a perfect crystal's. Glassy ones have 0.15 to 0.4 of it, and some lie between.", "The hybrid's gaps of these glasses can miss those of real films by about 2 eV either way. Silica's is 9.9 eV against a measured 8.9 (Afanas'ev and Stesmans, 2000).", "The quick quench leaves defects in some films, such as molecules of water, or silicon with under four anions."], "against_photoemission": "This very pair wasn't compared. In the check's SiO₂ on monolayer WS₂, the barrier for holes is 0.97 eV above one group's measured value. In the check's SiO₂ on multilayer WS₂, the insulator's conduction edge over the channel's valence edge is 0.59 eV above one group's measured value, and the barrier for holes is 0.85 eV above one group's measured value. This design may miss by another amount.", "this_stack": {"electron_barrier_ev": 3.524, "hole_barrier_ev": 3.777, "r2scan_gap_at_one_k_point_ev": 2.481}, "mean_of_all_stacks": {"electron_barrier_ev": 2.799, "hole_barrier_ev": 4.501, "percent_with_a_gap": 100.0}, "partly_crystallised": false, "strongest_bragg_peak_of_the_cations": 0.341, "closest_pair_across_without_hydrogen": {"atoms": "S–O", "angstrom": 3.01}, "hydrogens_on_no_anion": 0, "oxygens_with_two_or_more_hydrogens": 2, "silicons_with_under_four_anions": 0, "quench_ps": 13.8, "structure_from_learned_potential": {"lattice_angstrom": [[10.97, 0.0, 0.0], [-5.485, 9.5, 0.0], [0.0, 0.0, 28.16]], "sites_fractional": [["W", 0.1597, 0.6538, 0.0594], ["S", 0.8276, 0.3212, 0.0036], ["S", 0.8255, 0.3197, 0.1149], ["W", 0.3262, 0.9863, 0.0587], ["S", 0.9935, 0.6536, 0.0038], ["S", 0.9938, 0.6541, 0.115], ["W", 0.1593, 0.1528, 0.0598], ["S", 0.8268, 0.8198, 0.0037], ["S", 0.8264, 0.8198, 0.1147], ["W", 0.3262, 0.4866, 0.0593], ["S", 0.9942, 0.1544, 0.0039], ["S", 0.9929, 0.1537, 0.1151], ["W", 0.4929, 0.8196, 0.0587], ["S", 0.1594, 0.487, 0.0038], ["S", 0.1604, 0.4878, 0.1149], ["W", 0.4931, 0.3206, 0.0587], ["S", 0.1596, 0.9871, 0.0038], ["S", 0.161, 0.9864, 0.1149], ["W", 0.66, 0.6534, 0.0591], ["S", 0.3244, 0.3189, 0.0043], ["S", 0.3275, 0.3208, 0.1148], ["W", 0.8281, 0.9871, 0.0591], ["S", 0.4928, 0.6526, 0.0038], ["S", 0.4932, 0.654, 0.1145], ["W", 0.6612, 0.1544, 0.0585], ["S", 0.3262, 0.8194, 0.0034], ["S", 0.3279, 0.8214, 0.1143], ["W", 0.8271, 0.4871, 0.0595], ["S", 0.4932, 0.1538, 0.0032], ["S", 0.494, 0.1541, 0.113], ["W", 0.9934, 0.8199, 0.0594], ["S", 0.6609, 0.4873, 0.0039], ["S", 0.6589, 0.4864, 0.1146], ["W", 0.9929, 0.3202, 0.0595], ["S", 0.6605, 0.9866, 0.0034], ["S", 0.6605, 0.9867, 0.1134], ["O", 0.4434, 0.9665, 0.8253], ["Si", 0.8226, 0.4712, 0.2567], ["Si", 0.6251, 0.8083, 0.4452], ["O", 0.9915, 0.1155, 0.2572], ["O", 0.1334, 0.3249, 0.3174], ["Si", 0.3487, 0.9885, 0.3955], ["O", 0.7975, 0.2758, 0.6205], ["O", 0.1867, 0.6347, 0.5828], ["O", 0.2125, 0.7673, 0.2202], ["O", 0.0373, 0.7104, 0.4932], ["Si", 0.2342, 0.4974, 0.3224], ["O", 0.2095, 0.5967, 0.8005], ["O", 0.8379, 0.5057, 0.3144], ["O", 0.6498, 0.9575, 0.4659], ["O", 0.2235, 0.2095, 0.7819], ["O", 0.7692, 0.8472, 0.2435], ["O", 0.9176, 0.6867, 0.5834], ["O", 0.2942, 0.5072, 0.6513], ["Si", 0.7194, 0.3362, 0.6538], ["O", 0.0531, 0.7364, 0.2957], ["O", 0.6048, 0.7086, 0.4909], ["O", 0.0502, 0.3239, 0.5902], ["Si", 0.9029, 0.6761, 0.3246], ["O", 0.4662, 0.0894, 0.434], ["Si", 0.15, 0.2224, 0.2776], ["O", 0.5654, 0.1964, 0.5231], ["Si", 0.3066, 0.3093, 0.5021], ["O", 0.2027, 0.9031, 0.4245], ["O", 0.9389, 0.7761, 0.3709], ["Si", 0.0595, 0.0926, 0.46], ["O", 0.7581, 0.8312, 0.4139], ["Si", 0.7321, 0.309, 0.5089], ["Si", 0.427, 0.4444, 0.272], ["O", 0.8656, 0.0866, 0.6373], ["O", 0.7484, 0.8187, 0.6172], ["O", 0.1484, 0.0112, 0.8458], ["Si", 0.344, 0.2422, 0.7443], ["O", 0.2907, 0.524, 0.8928], ["O", 0.5836, 0.1014, 0.748], ["O", 0.3366, 0.3404, 0.7033], ["O", 0.3524, 0.0971, 0.3565], ["Zr", 0.2344, 0.8902, 0.8363], ["O", 0.3797, 0.1661, 0.2144], ["O", 0.7061, 0.7027, 0.8414], ["O", 0.3921, 0.5269, 0.3124], ["O", 0.6851, 0.3396, 0.4563], ["Si", 0.8349, 0.9941, 0.2772], ["O", 0.5493, 0.5738, 0.2414], ["O", 0.8142, 0.2227, 0.5049], ["Si", 0.1385, 0.0541, 0.5543], ["O", 0.643, 0.5508, 0.5516], ["O", 0.0015, 0.3266, 0.681], ["Si", 0.404, 0.5011, 0.6881], ["O", 0.4747, 0.339, 0.2965], ["Si", 0.931, 0.2541, 0.6309], ["O", 0.7305, 0.303, 0.2488], ["O", 0.2342, 0.2692, 0.873], ["Si", 0.1856, 0.6773, 0.7557], ["O", 0.5133, 0.3051, 0.7563], ["O", 0.3266, 0.7667, 0.7243], ["O", 0.9612, 0.3498, 0.8582], ["O", 0.4956, 0.1093, 0.287], ["O", 0.1934, 0.5862, 0.2863], ["Zr", 0.1379, 0.5413, 0.8642], ["O", 0.4952, 0.6691, 0.5816], ["Si", 0.5403, 0.6058, 0.5351], ["O", 0.1772, 0.2617, 0.4648], ["O", 0.5423, 0.8066, 0.6702], ["Si", 0.8948, 0.8977, 0.3799], ["Si", 0.5209, 0.2202, 0.4693], ["O", 0.4328, 0.4717, 0.8237], ["O", 0.25, 0.2264, 0.5526], ["O", 0.8615, 0.9597, 0.3313], ["Si", 0.1128, 0.6569, 0.2604], ["Si", 0.6335, 0.1329, 0.2573], ["Si", 0.5825, 0.0088, 0.7929], ["O", 0.5624, 0.2167, 0.6693], ["O", 0.2207, 0.1273, 0.2921], ["O", 0.5735, 0.8693, 0.7669], ["Si", 0.3861, 0.1659, 0.3035], ["O", 0.2414, 0.5671, 0.3729], ["Si", 0.8371, 0.9763, 0.5953], ["Si", 0.1447, 0.1531, 0.8324], ["O", 0.3324, 0.0949, 0.7231], ["Zr", 0.1205, 0.7673, 0.5596], ["O", 0.4791, 0.4578, 0.9161], ["O", 0.9892, 0.1376, 0.8265], ["Si", 0.507, 0.1758, 0.7231], ["O", 0.0585, 0.5574, 0.7259], ["O", 0.436, 0.6051, 0.7335], ["O", 0.927, 0.301, 0.7688], ["O", 0.4235, 0.2922, 0.4738], ["O", 0.277, 0.3447, 0.243], ["O", 0.766, 0.6878, 0.3073], ["Zr", 0.237, 0.4961, 0.5858], ["O", 0.2867, 0.8717, 0.5137], ["Si", 0.5875, 0.7213, 0.633], ["O", 0.9144, 0.0692, 0.4805], ["O", 0.7292, 0.0623, 0.2755], ["Si", 0.9473, 0.3916, 0.7214], ["O", 0.5605, 0.0516, 0.2077], ["Si", 0.4743, 0.767, 0.7241], ["O", 0.8123, 0.4449, 0.5413], ["O", 0.0275, 0.0289, 0.4068], ["O", 0.1166, 0.0178, 0.4969], ["Si", 0.776, 0.0611, 0.5016], ["O", 0.5534, 0.575, 0.6588], ["O", 0.7143, 0.4592, 0.6253], ["Si", 0.9004, 0.2211, 0.8195], ["Si", 0.3361, 0.7142, 0.4008], ["O", 0.1473, 0.79, 0.7783], ["Si", 0.7161, 0.677, 0.253], ["O", 0.3753, 0.8638, 0.3742], ["O", 0.2408, 0.6924, 0.4463], ["O", 0.3738, 0.4756, 0.5223], ["O", 0.7414, 0.9886, 0.5537], ["O", 0.9868, 0.0178, 0.5742], ["O", 0.1573, 0.7277, 0.8799], ["O", 0.1861, 0.9635, 0.5841], ["O", 0.7322, 0.0988, 0.8216], ["Si", 0.1895, 0.7976, 0.4682], ["Si", 0.3617, 0.4321, 0.8756], ["O", 0.7787, 0.5795, 0.2299], ["O", 0.4859, 0.7275, 0.4135], ["Si", 0.7765, 0.5428, 0.5755], ["O", 0.9783, 0.5254, 0.2347], ["O", 0.8034, 0.385, 0.7043], ["H", 0.4321, 0.1362, 0.1947], ["H", 0.302, 0.8465, 0.2289], ["H", 0.6136, 0.0257, 0.1866], ["H", 0.3387, 0.2061, 0.1938], ["H", 0.5264, 0.5538, 0.8212], ["H", 0.7475, 0.797, 0.8292], ["H", 0.7063, 0.712, 0.8754], ["H", 0.5262, 0.4044, 0.913]]}, "structure_after_r2scan": {"lattice_angstrom": [[10.97, 0.0, 0.0], [-5.485, 9.5, 0.0], [0.0, 0.0, 28.16]], "sites_fractional": [["W", 0.1549, 0.6488, 0.0551], ["S", 0.8222, 0.3158, 0.9993], ["S", 0.8211, 0.314, 0.111], ["W", 0.3214, 0.9814, 0.0545], ["S", 0.9879, 0.6477, 0.9994], ["S", 0.9887, 0.6487, 0.1112], ["W", 0.1544, 0.1478, 0.0551], ["S", 0.8217, 0.8145, 0.9991], ["S", 0.8215, 0.8146, 0.1107], ["W", 0.3213, 0.4817, 0.0548], ["S", 0.9887, 0.1487, 0.9991], ["S", 0.988, 0.1479, 0.1109], ["W", 0.4879, 0.8143, 0.0546], ["S", 0.1536, 0.4817, 0.9993], ["S", 0.1549, 0.4819, 0.1108], ["W", 0.488, 0.3154, 0.0545], ["S", 0.1542, 0.9813, 0.999], ["S", 0.1552, 0.981, 0.1106], ["W", 0.6547, 0.6481, 0.0549], ["S", 0.3196, 0.3138, 0.9995], ["S", 0.3216, 0.315, 0.1106], ["W", 0.8224, 0.9816, 0.0547], ["S", 0.4881, 0.6479, 0.999], ["S", 0.4879, 0.6482, 0.1106], ["W", 0.6553, 0.1487, 0.0545], ["S", 0.3214, 0.8145, 0.9989], ["S", 0.3225, 0.8159, 0.1104], ["W", 0.822, 0.4816, 0.0555], ["S", 0.4883, 0.1487, 0.9986], ["S", 0.4882, 0.1489, 0.1096], ["W", 0.9882, 0.8144, 0.055], ["S", 0.6568, 0.4821, 0.9996], ["S", 0.6541, 0.4812, 0.1108], ["W", 0.9879, 0.3147, 0.0552], ["S", 0.6554, 0.9815, 0.9989], ["S", 0.6555, 0.9812, 0.1098], ["O", 0.4453, 0.9682, 0.8274], ["Si", 0.8266, 0.4721, 0.2586], ["Si", 0.6273, 0.8095, 0.4467], ["O", 0.9936, 0.1166, 0.2579], ["O", 0.1342, 0.3318, 0.316], ["Si", 0.3507, 0.9904, 0.3952], ["O", 0.8021, 0.2804, 0.6232], ["O", 0.1874, 0.634, 0.5841], ["O", 0.2083, 0.7693, 0.2191], ["O", 0.0411, 0.7094, 0.4937], ["Si", 0.2389, 0.5034, 0.3219], ["O", 0.2139, 0.5986, 0.8041], ["O", 0.8419, 0.5078, 0.3163], ["O", 0.6504, 0.9578, 0.4679], ["O", 0.2189, 0.2009, 0.783], ["O", 0.7744, 0.8479, 0.2446], ["O", 0.9195, 0.6916, 0.5823], ["O", 0.2955, 0.5123, 0.654], ["Si", 0.7253, 0.3425, 0.6565], ["O", 0.0543, 0.7391, 0.2962], ["O", 0.6051, 0.7089, 0.4926], ["O", 0.0535, 0.3244, 0.5928], ["Si", 0.9049, 0.6779, 0.3257], ["O", 0.4675, 0.0923, 0.4339], ["Si", 0.1517, 0.2263, 0.2778], ["O", 0.5641, 0.1943, 0.524], ["Si", 0.3083, 0.3094, 0.5039], ["O", 0.2051, 0.9047, 0.4248], ["O", 0.9408, 0.778, 0.372], ["Si", 0.0597, 0.0921, 0.4622], ["O", 0.7608, 0.8329, 0.4157], ["Si", 0.731, 0.3078, 0.5108], ["Si", 0.4295, 0.4453, 0.2713], ["O", 0.8664, 0.0882, 0.6398], ["O", 0.75, 0.8199, 0.6194], ["O", 0.1467, 0.0097, 0.8492], ["Si", 0.3419, 0.2403, 0.7458], ["O", 0.2994, 0.5264, 0.8937], ["O", 0.5825, 0.1014, 0.7492], ["O", 0.3377, 0.3437, 0.7061], ["O", 0.3551, 0.0972, 0.3555], ["Zr", 0.2365, 0.8912, 0.8405], ["O", 0.3597, 0.1338, 0.2175], ["O", 0.6855, 0.7092, 0.8369], ["O", 0.3948, 0.5264, 0.3123], ["O", 0.6863, 0.34, 0.4581], ["Si", 0.8383, 0.9946, 0.2781], ["O", 0.5529, 0.5758, 0.2415], ["O", 0.8142, 0.2224, 0.5073], ["Si", 0.1394, 0.0544, 0.5565], ["O", 0.6426, 0.5503, 0.5539], ["O", 0.0048, 0.3286, 0.6836], ["Si", 0.4049, 0.504, 0.6906], ["O", 0.4784, 0.3386, 0.2942], ["Si", 0.934, 0.2562, 0.6336], ["O", 0.7345, 0.3043, 0.2506], ["O", 0.2333, 0.27, 0.8733], ["Si", 0.1897, 0.6797, 0.7595], ["O", 0.5101, 0.3019, 0.7593], ["O", 0.33, 0.7702, 0.7277], ["O", 0.964, 0.3503, 0.8609], ["O", 0.4994, 0.1092, 0.2874], ["O", 0.2037, 0.5979, 0.2865], ["Zr", 0.1419, 0.5413, 0.8681], ["O", 0.4968, 0.6701, 0.5836], ["Si", 0.5416, 0.6069, 0.537], ["O", 0.1776, 0.2613, 0.4673], ["O", 0.544, 0.8087, 0.6724], ["Si", 0.8971, 0.8996, 0.3812], ["Si", 0.5217, 0.2203, 0.4702], ["O", 0.4248, 0.4665, 0.8209], ["O", 0.2532, 0.2261, 0.5543], ["O", 0.8647, 0.9613, 0.3325], ["Si", 0.1159, 0.6613, 0.2607], ["Si", 0.6381, 0.1339, 0.2581], ["Si", 0.584, 0.0118, 0.7947], ["O", 0.5672, 0.2249, 0.6714], ["O", 0.2222, 0.1326, 0.2938], ["O", 0.5779, 0.873, 0.769], ["Si", 0.3877, 0.1655, 0.3022], ["O", 0.2462, 0.5702, 0.3731], ["Si", 0.8389, 0.9781, 0.5978], ["Si", 0.1424, 0.1502, 0.8341], ["O", 0.333, 0.097, 0.7222], ["Zr", 0.1242, 0.7691, 0.5603], ["O", 0.4884, 0.4548, 0.9117], ["O", 0.9874, 0.1357, 0.8283], ["Si", 0.507, 0.1772, 0.7245], ["O", 0.0642, 0.56, 0.7289], ["O", 0.4399, 0.6089, 0.7358], ["O", 0.9306, 0.3033, 0.7715], ["O", 0.4249, 0.2931, 0.4752], ["O", 0.2794, 0.3454, 0.2425], ["O", 0.7661, 0.687, 0.3088], ["Zr", 0.2395, 0.4968, 0.5881], ["O", 0.2889, 0.8765, 0.5142], ["Si", 0.5888, 0.723, 0.6352], ["O", 0.915, 0.069, 0.4827], ["O", 0.7312, 0.061, 0.2763], ["Si", 0.9519, 0.3945, 0.7243], ["O", 0.5683, 0.0595, 0.2073], ["Si", 0.4775, 0.7704, 0.7265], ["O", 0.8102, 0.4433, 0.5434], ["O", 0.0291, 0.0307, 0.4086], ["O", 0.1156, 0.0162, 0.4991], ["Si", 0.7766, 0.061, 0.5038], ["O", 0.5539, 0.5763, 0.6608], ["O", 0.7238, 0.4679, 0.628], ["Si", 0.9021, 0.2227, 0.822], ["Si", 0.3402, 0.717, 0.4012], ["O", 0.151, 0.7922, 0.7821], ["Si", 0.7191, 0.6774, 0.2541], ["O", 0.3781, 0.8657, 0.3745], ["O", 0.2468, 0.6965, 0.4472], ["O", 0.3758, 0.4756, 0.5244], ["O", 0.7431, 0.9893, 0.556], ["O", 0.9894, 0.0209, 0.5769], ["O", 0.161, 0.7275, 0.8833], ["O", 0.1878, 0.9638, 0.586], ["O", 0.733, 0.1033, 0.8235], ["Si", 0.1927, 0.7998, 0.4685], ["Si", 0.3643, 0.4311, 0.8744], ["O", 0.7823, 0.58, 0.2317], ["O", 0.4897, 0.73, 0.4142], ["Si", 0.779, 0.5455, 0.5769], ["O", 0.9821, 0.5249, 0.2368], ["O", 0.8086, 0.3894, 0.707], ["H", 0.4311, 0.126, 0.1996], ["H", 0.2883, 0.8595, 0.2263], ["H", 0.619, 0.0314, 0.1861], ["H", 0.3328, 0.1913, 0.1993], ["H", 0.5138, 0.5539, 0.817], ["H", 0.7167, 0.7964, 0.8201], ["H", 0.6886, 0.7324, 0.87], ["H", 0.5532, 0.426, 0.9008]]}, "definitions": "The barrier for holes is the channel's valence edge less the insulator's, and that for electrons is the insulator's conduction edge less the channel's. By our own rule, the glass's valence edge passes over one filled level for every 20 anions, which in oxides usually puts it 0.2 to 0.7 eV under the highest, and with nitrogen can put it further. Its conduction edge passes over up to as many empty levels that are spread over fewer than ten atoms.", "run_times": ["r²SCAN and HSE06 on the channel in our DFT code, 2 runs (3 to 12 atoms): 22 to 28 s each on 16 vCPUs (AMD EPYC, Intel Xeon).", "melt, quench and vibrations of the glass with PET-MAD, 6 runs (114 atoms): 2,374 to 2,482 s each on 4 vCPUs (AMD EPYC).", "r²SCAN relaxation of the glass in our DFT code, 6 runs (114 atoms): 124 to 277 s each on 16 vCPUs (AMD EPYC, Intel Xeon).", "levels of the glass in our DFT code, once with HSE06 and twice with dielectric-dependent PBE0, 6 runs (114 atoms): 188 to 464 s each on 16 vCPUs (AMD EPYC, Intel Xeon).", "melt and quench of the film with PET-MAD, 16 runs (135 atoms): 1,825 to 2,632 s each on 4 vCPUs (AMD EPYC).", "relaxation of the sheet on the film with PET-MAD and D3, 16 runs (171 atoms): 343 to 940 s each on 4 vCPUs (AMD EPYC).", "r²SCAN+rVV10 relaxation of the stack in our DFT code, 16 runs (171 atoms): 66 to 147 s each on 16 vCPUs (AMD EPYC, Intel Xeon)."]}